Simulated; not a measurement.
{"fragment": "CH3Cl", "formula": "CH3Cl", "face": "HfN(100)", "about": "Part of a network of reactions for the thermal atomic layer deposition of HfN on itself. The slab was cut from the crystal at rev-vdW-DF2's lattice (a = 4.529 Å), and is 6.9 Å thick, with its lowest 50% of atoms held and Hf and N outermost. In rev-vdW-DF2 it had the lowest surface energy of 6 endings with the film's own formula, of 6 low-index faces that aren't polar, each in its smallest cell. In rev-vdW-DF2's tests of this slab with Cl, CO and an adatom, a finer k-mesh than the energies' moved an energy of adsorption by up to 0.02 eV (1.1%), a wider cell (where the site was the same) by 0.01 eV (0.6%), and more held layers by 0.07 eV (3.0%), where the percentages are of those energies' mean size. Its low work function can bring the program's warning of density in the vacuum, but 7.5 Å more vacuum moved the energies of NH₃, NH₂ and Br by at most 0.001 eV (0.1% of their binding). Vibrations are taken on a rigid slab, so by the reduced mass the stretch of a bond to one of its N, other than H's, can be a quarter or more too low.", "method": "Plane-wave PAW DFT. rev-vdW-DF2 made the structures and vibrations, from starts that learned potentials proposed, and r²SCAN+rVV10, optB88-vdW and RPBE are single points on those structures. optB88-vdW is close kin to rev-vdW-DF2, so their agreement shows little, and RPBE has no dispersion, so it binds large fragments too weakly. A star marks what is adsorbed. Each fragment is alone in its cell on a clean face, where a film that grows is crowded and rough. Energies are electronic, with no zero-point energy unless they say so. The slab is Hf40N40, with its lowest 40 atoms held, in a cell of 1.03 nm² by 25 Å, with a dipole correction. Its k-mesh is 2×2 shifted for structures and 3×3 for energies, which are extrapolated from a Gaussian smearing of 0.2 eV. Each energy had a search for lower electronic states. rev-vdW-DF2's also tested for a magnet, and the other methods have spin only where it found one. Free molecules and solids were relaxed in rev-vdW-DF2 too, in cells and meshes of their own, and each method has one cutoff for them and the slab. Atoms count as bonded within 1.22 times the sum of their covalent radii plus 0.1 Å, and hollows of different stacking aren't told apart. Wavenumbers are with the slab held still, so by the reduced mass the stretch of a bond to one of its atoms is too low, by up to about half where that atom is much the lighter.", "search": "The learned potential PET-MAD relaxed 40 starts, which were made by docking it at random sites. It then tried 16 changes to the lowest. Another learned potential relaxed 96 more starts. DFT relaxed 5 of the proposed structures.", "known_errors": ["Against 9 binding energies of H, O and small molecules on Ru, Rh and Ir, derived from measurements, the mean absolute error was 0.33 eV (29% of the mean size) in rev-vdW-DF2, 0.49 (43%) in r²SCAN+rVV10, 0.33 (29%) in optB88-vdW and 0.29 (25%) in RPBE. In rev-vdW-DF2, all of them were too strong. RPBE's error is mostly that of NH₃ and two alkanes, which it binds too weakly or not at all. In rev-vdW-DF2, 7 differences between them of over 0.2 eV (0.61 on average) were 25% off, and 100% had the right sign. So rev-vdW-DF2 missed our pass mark (0.2 eV and 25%, with differences under 50% off and 85% right in sign). Trends between faces are barely tested. No measured case had a halogen, a precursor or a large ligand, or was on Mo or a compound.", "A random 75 early fragments were searched again, about three times as hard and from another seed. In rev-vdW-DF2 that found a state over 0.1 eV lower (3% of a mean formation energy) in 6 of them, by at most 0.8 eV. The larger ones among them had had about 50 to 65 starts on PET-MAD, where later ones have 112."], "adsorption_energy_eV": {"reaction": "CH3Cl(g) → CH3Cl*", "rev-vdW-DF2": -0.57, "r²SCAN+rVV10": -0.69, "optB88-vdW": -0.65, "RPBE": 0.01, "range": "0.70 eV, 146% of their mean size (0.12 eV without RPBE)", "signs": "too near zero to tell"}, "formation_energy_eV": {"reaction": "CH4(g) + HCl(g) → CH3Cl* + H2(g)", "rev-vdW-DF2": 0.27, "r²SCAN+rVV10": 0.25, "optB88-vdW": 0.18, "RPBE": 0.95, "range": "0.77 eV, 187% of their mean size (0.09 eV without RPBE)", "signs": "agree"}, "desorption": {"about": "Whole, by detailed balance with an ideal gas, assuming that every collision sticks with no barrier, on 15 sites a nm². It may react sooner. The adsorbate's atoms vibrate harmonically on a rigid slab, with imaginary modes and those under 50 cm⁻¹ raised to that, which understates the entropy of what is loosely bound.", "°C": [200, 300, 400], "rev-vdW-DF2_zero_point_change_on_adsorbing_eV": 0.01, "free_energy_of_adsorption_at_10_Pa_eV": {"rev-vdW-DF2": [0.5, 0.71, 0.91], "r²SCAN+rVV10": [0.38, 0.59, 0.8], "optB88-vdW": [0.43, 0.64, 0.84]}, "log10_rate_constant_per_s": {"rev-vdW-DF2": [9.3, 10.2, 10.8], "r²SCAN+rVV10": [8.1, 9.2, 10.0], "optB88-vdW": [8.6, 9.6, 10.3], "range": [1.2, 1.0, 0.8]}, "unbound_at_this_structure_or_too_weakly_bound_for_a_rate_in": ["RPBE"]}, "in_rev-vdW-DF2": {"bonded": "Cl to 1 Hf", "bonds_to_the_slab_Å": {"Cl5–Hf(s)": [2.76]}, "own_bonds_Å": {"C1–H2": 1.09, "C1–H3": 1.1, "C1–H4": 1.1, "C1–Cl5": 1.83}, "bader_charge_e": -0.1, "bader_charges_e": {"C1": 0.08, "H2": 0.05, "H3": 0.05, "H4": 0.05, "Cl5": -0.33}, "work_function_eV": {"clean": 2.87, "with_it": 2.55}, "d_band_centre_of_the_bonded_atoms_when_clean_eV": 1.44, "largest_move_of_a_slab_atom_Å": 0.04, "wavenumbers_cm-1": "47 50 58 118 133 151 564 970 977 1291 1408 1420 2949 3057 3077", "structure_Å": "C1 0.00 0.00 3.23; H2 -0.02 -0.01 4.33; H3 0.15 1.01 2.84; H4 0.73 -0.71 2.83; Cl5 -1.64 -0.55 2.66; Hf(s) -1.53 -0.51 -0.10"}, "run_times": ["a search for a fragment's poses with the learned potential PET-MAD (85 atoms): 139 s on 16 vCPUs (Intel Xeon).", "relaxations with a learned potential, and not DFT (85 atoms): 17 s on one shared H100.", "rev-vdW-DF2 relaxation of a slab, 6 runs (80 to 85 atoms): 41 to 547 s each on 16 vCPUs (AMD EPYC, Intel Xeon).", "rev-vdW-DF2 single point on a slab, with a search for lower electronic states, 3 runs (80 to 85 atoms): 50 to 641 s each on 16 vCPUs (AMD EPYC, Intel Xeon).", "r²SCAN+rVV10 single point on a slab, with a search for lower electronic states, 2 runs (80 to 85 atoms): 185 to 387 s each on 16 vCPUs (AMD EPYC, Intel Xeon).", "optB88-vdW single point on a slab, with a search for lower electronic states, 2 runs (80 to 85 atoms): 68 to 88 s each on 16 vCPUs (AMD EPYC).", "RPBE single point on a slab, with a search for lower electronic states, 2 runs (80 to 85 atoms): 60 to 62 s each on 16 vCPUs (AMD EPYC).", "rev-vdW-DF2 force constants of an adsorbate by finite differences in the DFT code (85 atoms): 1,769 s on 16 vCPUs (Intel Xeon)."]}